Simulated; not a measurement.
{"formula": "La3Zn2", "space_group": "P4/mmm", "property": "altermagnetism and spin splitting", "method": {"name": "r²SCAN", "program": "dft", "known_error": "Its classing of a given order agreed with a second analysis for all 137 antiferromagnets in our tests, so it is as sure as the calculated order and structure."}, "notes": ["In the calculated order, spins are parallel out to 3.76 Å, and opposed in all of the La4–La4 pairs at 5.30 Å and in none at 5.32 Å. An element's sites are numbered as they come in the structure. The real crystal's pattern can be another.", "The remaining notes are on the crystal's structure and ground state.", "r²SCAN can give a metal moments that are too large, or that the real one lacks, and can choose the wrong order."], "structure": {"cell": {"a": 3.764, "c": 20.156}, "sites": [["La", "1a", 0, 0, 0], ["La", "1d", 0.5, 0.5, 0.5], ["La", "2g", 0, 0, 0.1849], ["La", "2g", 0, 0, 0.3685], ["Zn", "2h", 0.5, 0.5, 0.0922], ["Zn", "2h", 0.5, 0.5, 0.2791]], "relaxed_in": "r²SCAN", "starting_structure": "a calculated one from the Alexandria database"}, "values": {"is_altermagnet": false, "largest_spin_moment_within_a_sphere_μB": 0.22}, "ground_state": {"method": "r²SCAN", "program": "dft", "energy_above_hull_meV_per_atom": 6, "magnetic_order": "antiferromagnetic"}, "notes_on_the_results": {"notes": ["It isn't an altermagnet, since an inversion takes one spin's atoms to the other's, which makes the two spins' bands the same at every k-point. None of the orders that were searched is one."]}}